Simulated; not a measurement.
{"material": "amorphous Si₉₅H₅ at 2.404 g/cm³", "family": "covalent amorphous films", "design": {"base": "Si", "second": "H", "second_percent": 5, "third": null, "third_percent": 0, "fourth": null, "fourth_percent": 0, "packing": 104}, "nominal_atomic_percent": {"H": 5.0, "Si": 95.0}, "method": "One cell of this glass, which learned potentials quenched from the melt and DFT then relaxed. One cell's values scatter about the glass's. Springs hindered gas molecules from forming while it was hot, and where there is Si they also hinder any O from bonding to C or H. The density is an input. So fast a quench leaves far more dangling bonds than a real film has, and the composition may really crystallise or unmix. VASP then calculated the cells in r²SCAN+rVV10 at one k-point, without spin. A cell counts as relaxed if no force is over 0.15 eV/Å. A learned potential proposes how the ions follow a strain or a field, and directions in which it slides are pinned. That can leave one cell's modulus a fifth too high. The moduli are Voigt's averages, an upper bound. Neighbours are counted within 0.4 Å of the sum of their covalent radii but not across four-membered rings, and their means are over the atoms other than hydrogen. The mean bond length averages each kind of bond's median, and leaves out bonds to hydrogen. The formation energy is from the elements' crystals and molecules, whose runs had their own cutoff and k-meshes, with no correction. The electrons' responses are plain r²SCAN's. The spectrum is of independent electrons on a finer mesh, with the empty bands raised by HSE06's shift. The index is at 633 nm, from ε∞ in a finite field, with that spectrum's dispersion. A defect's absorption can pull a cell's index below √ε∞.", "check_against_measurements": {"summary": "Against measurements on deposited films, at their measured densities, this method's mean error, and its root-mean-square error in a change, were: Young's modulus 15% high and 31% (9 cases, and 4 with no value); index 31% high and 76% (10 cases, and 7 with no value); dielectric constant κ 4% low and 23% (13 cases, and 1 with no value). Over amorphous materials of all sorts, they were 1% high and 2% for 50 bond lengths, and 1% high and 13% for 53 coordination numbers. The index did no better than predicting no change. No formation energy or thermal conductivity was compared.", "properties": {"Young's modulus": {"bar": "missed, with an error in a change of 31%, against a bar of 22% and 143% for predicting no change", "least_change_taken_as_resolved": "37%"}, "dielectric constant κ": {"bar": "missed, with an error in a change of 23%, against a bar of 15% and 40% for predicting no change", "least_change_taken_as_resolved": "27%"}, "mean bond length": {"bar": "missed, with an error in a change of 2.7% among films, against a bar of 2% and 22% for predicting no change", "least_change_taken_as_resolved": "4%"}, "mean coordination number": {"bar": "missed, with an error in a change of 13% (15% among films), against a bar of 10% and 69% for predicting no change", "least_change_taken_as_resolved": "17%"}}, "failed": {"refractive index": "an error in a change of 76%, against a bar of 3.5% and 18% for predicting no change"}}, "atoms_in_the_cell": {"H": 4, "Si": 98}, "density_g_per_cm3": 2.404, "youngs_modulus_gpa": 119.284, "mean_coordination": 4.0, "mean_bond_length_angstrom": 2.335, "formation_energy_ev_per_atom": 0.264, "pressure_gpa": 3.395, "bulk_modulus_gpa": 87.671, "shear_modulus_gpa": 46.843, "hse06_gap_between_levels_at_gamma_ev": 0.383, "failures": ["It gave no response to a field. Its gap in r²SCAN is under 0.25 eV, which is too narrow for a finite field."], "structure_from_the_learned_potential": {"cubic_cell_side_angstrom": 12.394, "positions_angstrom": {"H": [[5.831, 9.082, 1.826], [3.676, 5.725, 1.61], [12.224, 2.88, 8.105], [6.449, 11.012, 1.028]], "Si": [[0.436, 5.766, 5.327], [3.609, 10.914, 0.264], [1.631, 11.006, 11.389], [7.685, 2.861, 12.263], [6.566, 6.502, 3.065], [11.73, 10.964, 12.013], [9.37, 0.73, 9.041], [7.272, 10.564, 10.577], [4.209, 8.643, 9.609], [8.159, 0.947, 1.054], [9.448, 3.939, 11.116], [4.97, 9.228, 7.492], [6.567, 3.589, 5.326], [5.296, 7.903, 4.334], [11.579, 5.461, 1.264], [12.357, 7.633, 1.1], [3.49, 10.597, 6.354], [10.08, 4.012, 6.994], [6.846, 3.551, 8.951], [1.651, 3.205, 3.1], [2.073, 9.01, 10.374], [3.796, 3.874, 12.307], [5.258, 3.649, 7.27], [9.151, 3.094, 8.916], [8.26, 8.462, 7.533], [2.105, 4.6, 6.396], [7.772, 11.131, 0.345], [4.05, 2.05, 10.868], [7.657, 7.037, 0.874], [3.589, 1.826, 4.849], [3.904, 11.923, 8.248], [6.937, 1.309, 5.49], [9.893, 7.986, 4.113], [5.899, 1.338, 1.712], [7.16, 0.209, 9.526], [11.967, 10.717, 3.752], [1.018, 0.591, 10.279], [3.565, 7.205, 1.417], [0.581, 8.67, 8.7], [4.009, 0.769, 0.453], [9.112, 0.578, 5.41], [7.17, 6.481, 7.492], [4.085, 1.664, 7.085], [1.454, 1.206, 4.261], [10.512, 2.935, 3.539], [8.403, 6.062, 11.185], [0.747, 4.876, 10.07], [11.74, 3.984, 11.78], [2.412, 2.439, 1.053], [8.744, 9.161, 1.137], [0.547, 1.977, 12.134], [11.913, 6.658, 9.165], [12.076, 0.301, 1.093], [1.216, 3.4, 8.26], [8.962, 11.636, 7.222], [4.569, 11.11, 4.223], [1.207, 11.902, 2.689], [1.478, 9.395, 6.563], [11.238, 6.063, 7.026], [1.305, 7.846, 4.771], [1.934, 7.533, 12.218], [3.354, 4.089, 4.383], [11.161, 10.101, 9.049], [8.398, 3.772, 2.96], [10.178, 8.065, 6.367], [3.885, 5.554, 7.52], [3.106, 10.467, 2.521], [2.676, 5.572, 11.178], [6.517, 9.86, 4.508], [12.192, 4.541, 3.305], [5.185, 7.139, 6.491], [5.253, 9.666, 11.363], [3.162, 8.265, 3.408], [5.527, 4.468, 3.411], [4.323, 6.32, 9.693], [0.432, 1.101, 6.334], [6.629, 5.737, 9.652], [10.775, 2.156, 5.72], [8.999, 9.263, 9.55], [10.181, 1.031, 2.193], [5.818, 3.628, 1.219], [12.033, 8.451, 3.282], [8.57, 9.75, 3.37], [9.847, 11.667, 3.65], [11.259, 12.147, 10.028], [8.242, 4.995, 6.021], [9.285, 5.443, 1.667], [5.379, 0.809, 3.892], [2.621, 1.644, 8.973], [6.982, 10.283, 6.781], [10.728, 10.248, 6.849], [6.3, 2.045, 10.566], [10.766, 8.858, 0.008], [0.146, 11.192, 5.927], [6.079, 0.158, 7.439], [8.641, 6.042, 3.981], [10.105, 7.53, 10.565], [5.576, 8.141, 0.692]]}}, "structure_relaxed_by_dft": {"cubic_cell_side_angstrom": 12.394, "positions_angstrom": {"H": [[5.888, 9.056, 1.905], [3.642, 5.694, 1.656], [12.058, 3.001, 8.131], [6.449, 10.999, 1.04]], "Si": [[0.412, 5.771, 5.329], [3.633, 10.875, 0.285], [1.659, 11.008, 11.406], [7.644, 2.852, 12.214], [6.542, 6.485, 3.142], [11.756, 10.975, 12.013], [9.368, 0.72, 9.052], [7.314, 10.548, 10.575], [4.254, 8.635, 9.605], [8.152, 0.954, 1.03], [9.437, 3.912, 11.1], [4.976, 9.216, 7.461], [6.559, 3.586, 5.282], [5.256, 7.936, 4.344], [11.604, 5.484, 1.249], [0.005, 7.65, 1.104], [3.495, 10.626, 6.351], [10.092, 4.002, 6.981], [6.826, 3.516, 8.932], [1.651, 3.209, 3.097], [2.117, 9.034, 10.354], [3.783, 3.869, 12.282], [5.248, 3.653, 7.245], [9.133, 3.084, 8.886], [8.255, 8.462, 7.502], [2.067, 4.588, 6.398], [7.776, 11.125, 0.342], [3.997, 2.04, 10.845], [7.765, 6.997, 0.83], [3.567, 1.827, 4.861], [3.95, 11.887, 8.261], [6.932, 1.301, 5.46], [9.92, 8.057, 4.119], [5.896, 1.352, 1.691], [7.146, 0.2, 9.513], [11.961, 10.754, 3.747], [1.057, 0.571, 10.253], [3.57, 7.171, 1.437], [0.595, 8.694, 8.71], [4.003, 0.754, 0.434], [9.12, 0.591, 5.426], [7.165, 6.475, 7.457], [4.073, 1.672, 7.104], [1.428, 1.223, 4.278], [10.55, 2.939, 3.589], [8.403, 6.04, 11.129], [0.754, 4.866, 10.04], [11.745, 3.973, 11.763], [2.417, 2.433, 1.052], [8.771, 9.162, 1.14], [0.565, 1.975, 12.111], [11.926, 6.673, 9.175], [12.072, 0.324, 1.086], [1.124, 3.353, 8.22], [8.962, 11.64, 7.231], [4.566, 11.129, 4.207], [1.201, 11.951, 2.692], [1.478, 9.409, 6.563], [11.22, 6.069, 7.034], [1.294, 7.849, 4.799], [1.978, 7.556, 12.206], [3.336, 4.096, 4.397], [11.173, 10.108, 9.044], [8.423, 3.737, 3.046], [10.187, 8.059, 6.369], [3.852, 5.533, 7.521], [3.065, 10.464, 2.538], [2.667, 5.57, 11.169], [6.507, 9.88, 4.54], [12.197, 4.564, 3.298], [5.147, 7.095, 6.469], [5.313, 9.594, 11.399], [3.121, 8.255, 3.412], [5.483, 4.453, 3.387], [4.326, 6.314, 9.691], [0.47, 1.085, 6.396], [6.622, 5.71, 9.626], [10.817, 2.131, 5.751], [9.019, 9.235, 9.531], [10.172, 1.073, 2.188], [5.799, 3.647, 1.162], [12.062, 8.493, 3.276], [8.554, 9.786, 3.374], [9.843, 11.704, 3.64], [11.28, 12.152, 10.022], [8.248, 4.974, 6.0], [9.312, 5.399, 1.765], [5.352, 0.835, 3.863], [2.593, 1.687, 8.944], [6.983, 10.267, 6.808], [10.731, 10.24, 6.855], [6.246, 2.015, 10.547], [10.8, 8.869, 0.008], [0.126, 11.202, 5.928], [6.057, 0.18, 7.411], [8.656, 6.118, 4.005], [10.12, 7.514, 10.571], [5.633, 8.075, 0.797]]}}, "run_times": ["melt and quenches on learned NEPs in LAMMPS, and an anneal on PET-MAD-S 1.6, 6 runs (101 to 106 atoms): 3,317 to 3,671 s each on 4 vCPUs (AMD EPYC).", "r²SCAN+rVV10 relaxation in VASP, 6 runs (101 to 106 atoms): 135 to 856 s each on 16 vCPUs (AMD EPYC).", "a step, with no result, 4 runs: 34 to 114 s each on 16 vCPUs (AMD EPYC, Intel Xeon).", "r²SCAN+rVV10 elastic constants in VASP, 6 runs (101 to 106 atoms): 477 to 662 s each on 16 vCPUs (AMD EPYC, Intel Xeon).", "HSE06 levels in VASP, 4 runs (101 to 106 atoms): 58 to 277 s each on 16 vCPUs (AMD EPYC, Intel Xeon).", "r²SCAN optical spectrum in VASP, 4 runs (101 to 106 atoms): 197 to 329 s each on 16 vCPUs (AMD EPYC, Intel Xeon)."]}